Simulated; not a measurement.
{"material": "amorphous Sn₇Se₉₃", "family": "selector and phase-change alloys", "design": {"base": "Se", "second": "Sn", "second_percent": 7, "third": null, "third_percent": 0, "fourth": null, "fourth_percent": 0}, "nominal_atomic_percent": {"Se": 93.0, "Sn": 7.0}, "method": "A learned potential (a NEP) cooled 6 melts of about 100 atoms (starting temperature 1200 K) at 0.7 K/ps, under 0.3 GPa, and another, PET-MAD, annealed them. r²SCAN+rVV10 then relaxed each glass's atoms and volume at 0 K. The melts were cooled under a load, which was chosen to bring six trial glasses near their measured densities. So fast a quench leaves more disorder than a real glass has, and the composition may really crystallise or unmix. VASP then calculated the cells in r²SCAN+rVV10 at one k-point, without spin. A cell counts as relaxed if no force is over 0.15 eV/Å. A learned potential proposes how the ions follow a strain or a field, and directions in which it slides are pinned. That can leave one cell's modulus a fifth too high. The moduli are Voigt's averages, an upper bound. Neighbours are counted within 0.4 Å of the sum of their covalent radii but not across four-membered rings, and their means are over the atoms. The mean bond length averages each kind of bond's median. The formation energy is from the elements' crystals and molecules, whose runs had their own cutoff and k-meshes, with no correction. The electrons' responses are plain r²SCAN's. The spectrum is of independent electrons on a finer mesh, with the empty bands raised by HSE06's shift. Tauc's line is fitted where α is 100,000 to 400,000 per cm. The index is at 1550 nm, from that spectrum alone. The index leaves out the defects' absorption, below the Tauc gap or under 0.25 eV in r²SCAN. A nearly gapless cell's index can be a fifth from the others'.", "check_against_measurements": {"summary": "Against measurements on chalcogenide films and glasses, this method's mean error, and its root-mean-square error in a change, were: density 3% low and 4% (32 cases, and 1 with no value); Young's modulus 14% low and 20% (32 cases); index 7% high and 11% (18 cases); dielectric constant κ 4% high and 24% (8 cases, and 2 with no value); Tauc gap 22% low and 29% (27 cases). Over amorphous materials of all sorts, they were 1% high and 2% for 50 bond lengths, and 1% high and 13% for 53 coordination numbers. Between like materials the Tauc gap did no better than predicting no change. There were too few cases to judge dielectric constant κ. No formation energy or thermal conductivity was compared.", "properties": {"density": {"bar": "met", "least_change_taken_as_resolved": "10%"}, "Young's modulus": {"bar": "missed, with an error in a change of 20%, against a bar of 13% and 44% for predicting no change", "least_change_taken_as_resolved": "22%"}, "refractive index": {"bar": "missed, with an error in a change of 11%, against a bar of 3.5% and 22% for predicting no change", "least_change_taken_as_resolved": "13%"}, "mean bond length": {"bar": "missed, with an error in a change of 2.7% among films, against a bar of 2% and 22% for predicting no change", "least_change_taken_as_resolved": "4%"}, "mean coordination number": {"bar": "missed, with an error in a change of 13% (15% among films), against a bar of 10% and 69% for predicting no change", "least_change_taken_as_resolved": "17%"}}, "failed": {"Tauc gap, between like materials": "an error in a change of 29%, against a bar of 9% and 24% for predicting no change"}}, "remarks": ["Tauc's line is fitted to the cells' mean r²SCAN spectrum of independent electrons, raised by that much, where α is 100,000 to 400,000 cm⁻¹."], "density_g_per_cm3": {"mean": 4.355, "standard_error": 0.015, "cells": 6}, "youngs_modulus_gpa": {"mean": 12.391, "standard_error": 0.551, "cells": 5}, "refractive_index": {"mean": 2.696, "standard_error": 0.032, "cells": 4}, "static_dielectric_constant": {"mean": 9.185, "standard_error": 0.887, "cells": 2}, "tauc_gap_ev": {"mean": 1.365, "standard_error": 0.036, "cells": 4}, "mean_coordination": {"mean": 2.153, "standard_error": 0.004, "cells": 6}, "mean_bond_length_angstrom": {"mean": 2.418, "standard_error": 0.002, "cells": 6}, "formation_energy_ev_per_atom": {"mean": 0.02, "standard_error": 0.003, "cells": 6}, "reuss_lower_bound_on_youngs_modulus_gpa": 11.208, "neighbours": {"Se": {"Se": {"number": 1.699, "median_distance_angstrom": 2.359}, "Sn": {"number": 0.308, "median_distance_angstrom": 2.583}}, "Sn": {"Se": {"number": 4.095, "median_distance_angstrom": 2.583}}}, "spectrum": {"note": "Near and below the gap it includes the defect states that so fast a quench leaves.", "photon_energy_ev": [0.4, 0.9, 1.4, 1.9, 2.4, 2.9, 3.4, 3.9, 4.4], "epsilon_2": [0.0, 0.933, 0.307, 1.507, 4.711, 6.586, 7.863, 8.013, 7.391]}, "notes_on_the_results": {"remarks": ["Cell 2 gave no response to a field. Its gap in r²SCAN is under 0.25 eV, which is too narrow for a finite field.", "Cell 4 gave no response to a field. The electrons didn't reach self-consistency.", "Cell 5 gave no elastic constants. They came out unstable, which this method's noise can cause.", "HSE06's highest filled and lowest empty levels at Γ, which may be a defect's, lie 1.91, 0.16, 0.90, 1.50 eV apart in the cells. It puts the six levels on each side of the gap 0.55 eV further apart, on average, than r²SCAN does.", "The cells' own indices are 2.620, 2.705, 2.773, 2.683, and those cells' mean density is 4.349 g/cm³."]}, "run_times": ["melt and quench on a learned NEP in LAMMPS, and an anneal on PET-MAD-S 1.6, 6 runs (100 atoms): 1,297 to 1,346 s each on 4 vCPUs (AMD EPYC).", "r²SCAN+rVV10 relaxation in VASP, 6 runs (100 atoms): 724 to 2,527 s each on 16 vCPUs (AMD EPYC, Intel Xeon).", "r²SCAN response to a field in VASP, 2 runs (100 atoms): 2,665 to 3,244 s each on 16 vCPUs (AMD EPYC).", "r²SCAN+rVV10 force constants in VASP, 2 runs (100 atoms): 644 to 699 s each on 16 vCPUs (AMD EPYC).", "r²SCAN+rVV10 elastic constants in VASP, 5 runs (100 atoms): 924 to 2,716 s each on 16 vCPUs (AMD EPYC, Intel Xeon).", "HSE06 levels in VASP, 4 runs (100 atoms): 194 to 273 s each on 16 vCPUs (AMD EPYC, Intel Xeon).", "r²SCAN optical spectrum in VASP, 4 runs (100 atoms): 635 to 715 s each on 16 vCPUs (AMD EPYC).", "r²SCAN response to a field in VASP, with no result, 2 runs: 69 to 7,841 s each on 16 vCPUs (AMD EPYC, Intel Xeon).", "r²SCAN+rVV10 elastic constants in VASP, with no result: 1,234 s on 16 vCPUs (AMD EPYC)."]}